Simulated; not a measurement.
{"formula": "LiTlS", "space_group": "P4/nmm", "property": "self-trapping of a carrier as a small polaron", "of": {"carrier": "electron"}, "method": {"name": "r²SCAN+rVV10 supercell at one k-point, searched from several distortions in PBEsol, with the carrier's self-interaction avoided by taking its energy from an orbital of the distorted, neutral cell and its forces from a run with a twentieth of it", "program": "VASP 6.6.1, with our DFT code for the permittivities", "known_error": "In 34 cases in oxides and halides, of which only three were free holes, it agreed with measurement on whether a carrier traps itself."}, "notes": ["A starting distortion around a single atom was calculated for Tl, and for no other element.", "The values leave out spin–orbit coupling.", "The remaining notes are on the crystal's structure and ground state.", "The gap in r²SCAN+rVV10 is typically 20 to 30% too narrow, by our tests.", "With spin–orbit coupling a gap in r²SCAN+rVV10 is usually too narrow, so it needn't be nearer the real one than the gap without."], "values": {"trapping_energy_eV": 0.0}, "structure": {"origin_choice": 2, "cell": {"a": 3.919, "c": 8.35}, "sites": [["Li", "2a", 0.75, 0.25, 0], ["Tl", "2c", 0.25, 0.25, 0.3427], ["S", "2c", 0.25, 0.25, 0.8288]], "relaxed_in": "r²SCAN+rVV10", "starting_structure": "a calculated one, made by putting other elements into a structure from the Materials Project or the Crystallography Open Database and relaxing it with the learned potential PET-OMat"}, "ground_state": {"method": "r²SCAN+rVV10", "program": "our DFT code", "energy_above_hull_meV_per_atom": 34, "magnetic_order": "none"}, "notes_on_the_results": {"notes": ["The supercell has 48 atoms, and its images lie 11.1 Å apart. In that cell, at one mean-value k-point, away from Γ, VASP relaxed three starting distortions with PBEsol, in which none bound the electron, and then the likeliest of them with r²SCAN+rVV10. In r²SCAN+rVV10, at that k-point, the undistorted cell's lowest empty orbital is 73% on Tl and 22% on S, counting only what lies within spheres about the atoms, which would miss much of it if it is s-like.", "No self-trapped electron was found. From the likeliest starting structure it spread too far to count as localised in both functionals, even when the forces that it exerts on the atoms were artificially increased. So the trapping energy is given as 0. A large polaron, wider than the cell, isn't ruled out."]}, "run_times": {"this_property": ["Our DFT code, r²SCAN single point, 2 runs (6 atoms): 5 s (64 k-points) and 7 s (294 k-points) on 4 vCPUs (Intel Xeon).", "Our DFT code, r²SCAN single point with band energies, 3 runs (6 atoms, 64 k-points): from 5 s (bands at 20 k-points) to 8 s (bands at 64 k-points) on 4 vCPUs (Intel Xeon), summing to 19 s.", "Our DFT code, r²SCAN DFPT Γ-point phonons, permittivity and Born charges with their ground state (6 atoms, 128 k-points, further k-points of its own for the field's response): 31 s on 16 vCPUs (Intel Xeon).", "Our DFT code, r²SCAN DFPT Γ-point phonons with their ground state (6 atoms, 432 k-points): 33 s on 16 vCPUs (Intel Xeon)."]}}